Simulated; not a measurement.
{"formula": "Li2SeO4·H2O", "space_group": "P2_1", "property": "Pockels effect", "method": {"name": "r²SCAN perturbation theory for χ⁽²⁾, the Raman tensors, the Born charges and the vibrations at Γ, in a clamped cell at 0 K and at low optical frequency", "program": "The DFT code, with our own scripts for combining those by Veithen, Gonze and Ghosez's formula", "known_error": "In our tests on ten bulk crystals with gaps over 1.5 eV in r²SCAN, a main entry was typically 16% from the measured one and 0.6 to 1.3 times it, but three or four times off against films of AlN and GaN, and other entries were rougher."}, "notes": ["r is in Voigt's notation, with x along a, y along b and z normal to both. Symmetry gives the entries that aren't listed, and all change sign in the inverted crystal.", "Each largest value is over all polarisations of the light and directions of the field. The field's sense, which isn't given, is the one that makes r positive, and its parts' signs follow that.", "A field E changes the refractive index n by −n³rE/2.", "The groups that contain hydrogen are held in one orientation here. In a real crystal such groups often turn or are disordered, which can average their share of the effect away.", "The electrons' and the ions' parts are given for the six largest entries only.", "The remaining notes are on the crystal's structure and ground state.", "The gap in r²SCAN is typically 20 to 30% too narrow, by our tests."], "values": {"largest_r_pm_per_V": 1.13, "largest_n3r_pm_per_V": 4.07, "largest_n3r_over_the_permittivity_along_the_field_pm_per_V": 0.66, "of_the_largest_r": {"light_polarised": "at θ = 40° from z and φ = 54° from x", "field": "at θ = 88° from z and φ = 80° from x", "electrons_part_pm_per_V": 0.05, "ions_part_pm_per_V": 1.08, "clamped_permittivity_along_the_field": 6.29, "vibrations_that_give_most": [{"frequency_cm-1": 850, "part_pm_per_V": 0.46, "kinetic_energy": "91% on O"}, {"frequency_cm-1": 382, "part_pm_per_V": 0.44, "kinetic_energy": "40% on Li, 38% on O and 14% on H"}, {"frequency_cm-1": 75, "part_pm_per_V": 0.43, "kinetic_energy": "59% on O and 34% on Se"}]}, "of_the_largest_n3r": {"light_polarised": "at θ = 58° from z and φ = 73° from x", "field": "at θ = 87° from z and φ = 79° from x", "refractive_index": 1.539, "r_pm_per_V": 1.12, "electrons_part_pm_per_V": -0.16, "ions_part_pm_per_V": 1.27, "vibrations_that_give_most": [{"frequency_cm-1": 850, "part_pm_per_V": 0.62, "kinetic_energy": "91% on O"}, {"frequency_cm-1": 84, "part_pm_per_V": 0.43, "kinetic_energy": "70% on O and 21% on Se"}]}, "of_the_largest_n3r_over_the_permittivity": {"light_polarised": "at θ = 53° from z and φ = 72° from x", "field": "at θ = 80° from z and φ = 64° from x", "refractive_index": 1.536, "r_pm_per_V": 1.08, "electrons_part_pm_per_V": -0.08, "ions_part_pm_per_V": 1.16, "clamped_permittivity_along_the_field": 5.93, "vibrations_that_give_most": [{"frequency_cm-1": 850, "part_pm_per_V": 0.53, "kinetic_energy": "91% on O"}, {"frequency_cm-1": 84, "part_pm_per_V": 0.38, "kinetic_energy": "70% on O and 21% on Se"}]}, "r_pm_per_V": {"r22": -1.08, "r32": -0.76, "r52": -0.73, "r12": 0.34, "r41": -0.27, "r43": -0.07, "r61": 0.03, "r63": 0.02}, "electrons_parts_pm_per_V": {"r22": 0.36, "r32": -0.27, "r52": 0.08, "r12": -0.18, "r41": 0.08, "r43": -0.26}, "ions_parts_pm_per_V": {"r22": -1.44, "r32": -0.49, "r52": -0.81, "r12": 0.52, "r41": -0.35, "r43": 0.19}, "refractive_indices_for_light_polarised": {"at θ = 56° from z and φ = 0° from x": 1.513, "at θ = 34° from z and φ = 180° from x": 1.531, "along b": 1.55}}, "structure": {"cell": {"a": 5.588, "b": 4.98, "c": 8.411, "beta": 107.28}, "sites": [["Li", "2a", 0.0607, 0, 0.3975], ["Li", "2a", 0.1843, 0.5114, 0.003], ["H", "2a", 0.4574, 0.8762, 0.3215], ["H", "2a", 0.5086, 0.115, 0.4509], ["Se", "2a", 0.2175, 0.012, 0.7924], ["O", "2a", 0.0542, 0.1336, 0.6107], ["O", "2a", 0.109, 0.1399, 0.9379], ["O", "2a", 0.1795, 0.6835, 0.7894], ["O", "2a", 0.4085, 0.9549, 0.4133], ["O", "2a", 0.4884, 0.5957, 0.1738]], "relaxed_in": "r²SCAN", "starting_structure": "a measured one from the Crystallography Open Database"}, "ground_state": {"method": "r²SCAN", "program": "dft", "energy_above_hull_meV_per_atom": 2, "magnetic_order": "none"}, "notes_on_the_results": {"notes": ["The electrons' response keeps r²SCAN's own gap, which is about 5.1 eV on its k-mesh, though a mesh can miss the band edges. The cell is clamped, as above its acoustic resonances, so the part that a piezoelectric strain adds is left out.", "An assumed error of 0.06 eV/Å² in the force constants could change the largest r by about 0.27 pm/V.", "An assumed error of 0.06 eV/Å² in the force constants could change the r in the largest n³r by about 0.29 pm/V.", "An assumed error of 0.06 eV/Å² in the force constants could change the r in the largest n³r over the permittivity by about 0.27 pm/V."]}, "run_times": {"this_property": ["r²SCAN DFPT Raman tensors and χ⁽²⁾ with their ground state (20 atoms, 24 k-points, 48-point k-mesh for the density and further k-points of its own for the field's response): 42 s on 16 vCPUs (AMD EPYC).", "r²SCAN DFPT Γ-point phonons, permittivity and Born charges with their ground state (20 atoms, 48 k-points, further k-points of its own for the field's response): 46 s on 16 vCPUs (AMD EPYC).", "Together these used 23 vCPU-minutes."]}}